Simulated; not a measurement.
{"formula": "K2CdCr2O8·2H2O", "space_group": "P-1", "property": "band gap under pressure", "method": {"name": "r²SCAN, from cells of slightly less and more volume with the shape and atoms relaxed, at 0 K", "program": "dft", "known_error": "In our tests of r²SCAN on nine mostly stiff crystals without moments, the gap's dE/d ln V was on average 1.0 eV from the measured one and its dE/dP 7 meV per GPa, though a soft crystal's error per GPa can be many times that."}, "notes": ["The remaining notes are on the crystal's structure and ground state.", "In a chromate or an alkali metal's vanadate, the gap in r²SCAN can be too wide, as four were by 15 to 23% in our tests."], "caution": "Some of these results are doubtful; see the notes after them.", "structure": {"cell": {"a": 5.906, "b": 6.417, "c": 7.573, "alpha": 109.42, "beta": 96.54, "gamma": 109.66}, "sites": [["K", "2i", 0.3532, 0.7043, 0.241], ["Cd", "1a", 0, 0, 0], ["Cr", "2i", 0.3234, 0.6531, 0.7595], ["O", "2i", 0.0681, 0.9727, 0.2895], ["O", "2i", 0.1101, 0.6805, 0.8799], ["O", "2i", 0.2395, 0.366, 0.6202], ["O", "2i", 0.355, 0.8118, 0.6314], ["O", "2i", 0.4103, 0.26, 0.0829], ["H", "2i", 0.0621, 0.1474, 0.6832], ["H", "2i", 0.1254, 0.1276, 0.4016]], "relaxed_in": "r²SCAN", "starting_structure": "a calculated one from the Open Quantum Materials Database"}, "values": {"gap_slope_with_pressure_meV_per_GPa": -9.3, "gap_slope_with_log_volume_eV": 0.31, "least_direct_gap_slope_with_log_volume_eV": -0.08, "hydrostatic_bulk_modulus_GPa": 33.8}, "ground_state": {"method": "r²SCAN", "program": "dft", "energy_above_hull_meV_per_atom": 0, "band_gap_eV": 3.01, "magnetic_order": "none"}, "notes_on_the_results": {"notes": ["With 2% less and more volume (steps of 0.02 in ln V), and the shape and atoms relaxed, the pressure changes by +0.70 and −0.65 GPa, which is a bulk modulus of 33.8 GPa. Each 1% of volume changes a by 0.22%, b by 0.38% and c by 0.55%, and the angles too.", "The r²SCAN gap changes by −8 meV when squeezed and by +4 meV when stretched, so dE/d ln V is 0.31 eV and dE/dP is −9.3 meV per GPa. The two sides differ, so that slope is rough.", "The least direct gap changes by −1 meV when squeezed and by −4 meV when stretched, so its dE/d ln V is −0.08 eV and its dE/dP is 2.4 meV per GPa. The two sides differ, so that slope is rough.", "A slope of under 1 eV in the volume is within the method's error, so even its sign is unsure."]}, "run_times": {"this_property": ["r²SCAN relaxation in a fixed cell, 11 runs (19 atoms, 160 k-points): from 13 s (2 steps) to 40 s (6 steps) on 16 vCPUs (AMD EPYC), summing to 5.2 min.", "r²SCAN single point with band energies, 3 runs (19 atoms, 48 k-points, bands at 69 k-points): 9 to 13 s each on 16 vCPUs (AMD EPYC), summing to 34 s.", "Together these used 92 vCPU-minutes."]}}